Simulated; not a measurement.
{"formula": "BaV2(P2O7)2", "space_group": "P-1", "property": "pair of antisites", "of": {"defect": "Ba and V on each other's sites", "charge": 0}, "method": {"name": "r²SCAN+U (U = 1 eV on V) supercell, relaxed in a fixed cell", "program": "dft", "known_error": "It wasn't checked against measurement; in our tests larger cells changed it by up to 0.52 eV, and may change it by more where the two atoms aren't neighbours or leave their sites."}, "notes": ["Only the neutral defect was calculated, though in a crystal with a gap a charged one may cost less.", "The remaining notes are on the crystal's structure and ground state.", "In our tests on oxides, the gap in r²SCAN with a U missed measured ones by 0.5 eV on average, and was about as often too wide as too narrow.", "r²SCAN+U can choose the wrong magnetic order, or give one to a crystal that really has none."], "caution": "The crystal's structure or ground state is in some doubt; see the notes after the results.", "structure": {"cell": {"a": 6.158, "b": 6.31, "c": 7.912, "alpha": 96.44, "beta": 101.26, "gamma": 105.72}, "sites": [["Ba", "1a", 0, 0, 0], ["V", "2i", 0.3789, 0.6946, 0.2296], ["P", "2i", 0.1854, 0.47, 0.8096], ["P", "2i", 0.4792, 0.2468, 0.3341], ["O", "2i", 0.0628, 0.6764, 0.2612], ["O", "2i", 0.2176, 0.6462, 0.9674], ["O", "2i", 0.261, 0.601, 0.6589], ["O", "2i", 0.3108, 0.3609, 0.2429], ["O", "2i", 0.3355, 0.3144, 0.8463], ["O", "2i", 0.4327, 0.0233, 0.2175], ["O", "2i", 0.472, 0.2314, 0.521]], "relaxed_in": "r²SCAN+U (U = 1 eV on V)", "starting_structure": "a calculated one from the Materials Project"}, "values": {"energy_to_exchange_two_nearby_atoms_eV": null}, "ground_state": {"method": "r²SCAN+U", "program": "dft", "energy_above_hull_meV_per_atom": 0, "magnetic_order": "ferromagnetic", "kind_of_order_is_decided_in_this_method": false}, "notes_on_the_results": {"notes": ["Its energy isn't settled. It changes the moments of atoms over 5.0 Å away by up to 0.7 μB, so the supercell has left the crystal's magnetic state. It changes how the orbitals are filled over 5.0 Å away, so the supercell has left the crystal's state. In a supercell of 105 atoms that repeats every 10.9 Å, the calculation gave 6.08 eV for the exchange of Ba–V (3.74 Å). A lone swap's energy in this crystal may be very different, so nothing here counts as a value. A learned potential (PET-OMat) gave DFT its first guess.", "The remaining notes are on the crystal's structure and ground state.", "The magnetic order is undecided, since the lowest states are too close to rank with confidence.", "The gap depends on the order: in r²SCAN+U and on the same k-points, another state, with opposed spins and no net moment, has a gap that is 0.18 eV wider."]}, "run_times": {"this_property": ["The learned potential PET-OMat, relaxations of a supercell with an antisite pair (105 atoms, 1 defect position): 2.2 min on 16 vCPUs (AMD EPYC).", "r²SCAN+U relaxation in a fixed cell, 2 runs (105 atoms, 8 k-points, spin-polarised): 9.8 min (9 steps) and 15 min (15 steps) on 16 vCPUs (Intel Xeon).", "r²SCAN+U single point, 4 runs (spin-polarised): from 11 s (21 atoms, 40 k-points) to 4.5 min (105 atoms, 8 k-points) on 16 vCPUs (Intel Xeon), summing to 8.8 min.", "Together these used 9.4 vCPU-hours.", "Its runs, timed or not, include those on the perfect crystal."]}}